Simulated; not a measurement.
{"series": "CH2CHCH2* → CH2CHCH* + H* on MnP-type RhSi(011)", "what_changes": "the layer that covers the face", "about": "These values are gathered from the members' own records, and the series may have further members that aren't given here. A pair of members is compared in the methods that have both. The methods disagree on it if two put it in opposite orders, each by more than any stated margin, and it's otherwise too close to tell if one is within that margin. Signs are counted likewise. A percentage is null where the mean size is within the margin. Agreement between methods doesn't show that they're right.", "quantities": [{"quantity": "the top above the reactants, in eV", "methods_and_checks": ["Plane-wave PAW DFT. rev-vdW-DF2 made the structures and vibrations, from starts that learned potentials proposed, and r²SCAN+rVV10, optB88-vdW and RPBE are single points on those structures. optB88-vdW is close kin to rev-vdW-DF2, so their agreement shows little. RPBE has no dispersion, so it binds large fragments too weakly, to the slab and to each other. A star marks what is adsorbed. Energies are electronic, with no zero-point energy unless they say so. PET-MAD ran with D3 dispersion. A covered cell keeps its whole layer, and no barrier to getting through that is counted. Against 15 barriers of small molecules on Ru, Rh, Ir and NiAl, derived from measurements (three are those of functionals that match molecular beams, one of them RPBE), the mean absolute error was 0.41 eV (46% of the mean size) in rev-vdW-DF2, 0.50 (55%) in r²SCAN+rVV10, 0.35 (39%) in optB88-vdW and 0.16 (18%) in RPBE. On average rev-vdW-DF2 put the 7 from the gas 0.56 eV (77%) too low, the 5 splittings on the surface 0.29 eV (31%) too low and the 3 recombinations 0.28 eV (22%) too high. In rev-vdW-DF2, 29 differences between them of over 0.2 eV (0.87 on average) were 58% off, and 86% had the right sign. So rev-vdW-DF2 missed our pass mark (0.2 eV and 25%, with differences under 50% off and 85% right in sign). RPBE met it. Trends between faces are barely tested. No measured case had a halogen, a precursor or a large ligand, or was on Mo or a silicide. That check is of clean faces. Among spectators only two values were checked, water's binding among O on Ru and CO's barrier to burning among O on Rh (with 0.44 of a layer, against the measured 0.5), and the mean absolute error was 0.18 eV (20% of the mean size) in rev-vdW-DF2, 0.33 (37%) in r²SCAN+rVV10, 0.18 (21%) in optB88-vdW and 0.27 (30%) in RPBE. These are too few for a pass."], "members": [{"member": "none", "rev-vdW-DF2": 0.94, "r²SCAN+rVV10": 0.99, "optB88-vdW": 0.97, "RPBE": 0.99}, {"member": "Cl*, 10 in the cell, or 6.3 a nm²", "note": "Its own record lists doubts.", "rev-vdW-DF2": 1.0, "r²SCAN+rVV10": 1.03, "optB88-vdW": 1.15, "RPBE": 1.19}, {"member": "Si*, 16 in the cell, or 10.1 a nm²", "note": "Its own record lists doubts.", "rev-vdW-DF2": 1.82, "r²SCAN+rVV10": 1.83, "optB88-vdW": 1.79, "RPBE": 1.82}], "agreement": {"margin": 0.05, "all methods but RPBE": {"on_each_member's_sign": {"agree": 3, "disagree": 0}, "on_each_pair's_order": {"agree": 2, "disagree": 0, "too_close_to_tell": 1}}, "all methods": {"on_each_member's_sign": {"agree": 3, "disagree": 0}, "on_each_pair's_order": {"agree": 2, "disagree": 0, "too_close_to_tell": 1}}, "r²SCAN+rVV10 against rev-vdW-DF2": {"on_each_member's_sign": {"agree": 3, "disagree": 0}, "on_each_pair's_order": {"agree": 2, "disagree": 0, "too_close_to_tell": 1}, "mean_difference": 0.03, "mean_absolute_difference_as_percent_of_the_mean_size": 2.4, "mean_absolute_difference_in_changes_between_members_as_percent_of_their_mean_size": 4.5}, "optB88-vdW against rev-vdW-DF2": {"on_each_member's_sign": {"agree": 3, "disagree": 0}, "on_each_pair's_order": {"agree": 3, "disagree": 0}, "mean_difference": 0.05, "mean_absolute_difference_as_percent_of_the_mean_size": 5.6, "mean_absolute_difference_in_changes_between_members_as_percent_of_their_mean_size": 20.5}, "RPBE against rev-vdW-DF2": {"on_each_member's_sign": {"agree": 3, "disagree": 0}, "on_each_pair's_order": {"agree": 3, "disagree": 0}, "mean_difference": 0.08, "mean_absolute_difference_as_percent_of_the_mean_size": 6.4, "mean_absolute_difference_in_changes_between_members_as_percent_of_their_mean_size": 21.6}}}]}